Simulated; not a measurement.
{"formula": "Sc3Ir2In", "space_group": "P4/mmm", "property": "Mössbauer parameters", "of": {"nucleus": "193Ir"}, "method": {"name": "r²SCAN", "program": "dft", "known_error": "These runs use's own PAW data, which differ from the ground state's."}, "notes": ["Spin–orbit coupling is left out, which can move the gradients at and beside Ir and In. In our tests it moved some heavy elements' by next to nothing, and Bi's in Bi₂Se₃ by over half."], "structure": {"cell": {"a": 3.135, "c": 11.409}, "sites": [["Sc", "1a", 0, 0, 0], ["Sc", "2g", 0, 0, 0.2932], ["Ir", "2h", 0.5, 0.5, 0.1497], ["In", "1d", 0.5, 0.5, 0.5]], "relaxed_in": "r²SCAN", "starting_structure": "a calculated one from the Alexandria database"}, "values": {"sites": {"Ir": {"isomer_shift_mm_per_s": 1.4, "quadrupole_splitting_mm_per_s": 1.71, "Vzz_1e21_V_per_m2": 11.1, "asymmetry": 0, "Vzz_axis": "along c"}}}, "ground_state": {"method": "r²SCAN", "program": "dft", "energy_above_hull_meV_per_atom": 0, "magnetic_order": "none"}, "notes_on_the_results": {"notes": ["The parameters are for atoms at rest. Velocities are for the γ ray of 73 keV. The splitting has the sign of eQVzz, for the ground level's tabulated quadrupole moment Q of +751 mb (Stone, IAEA, INDC(NDS)-0833, 2021).", "By Löwdin's projections in the DFT code, Ir's d orbitals hold 8.10 electrons, and dxy + dx²−y² − (dxz + dyz)/2 − dz² is −0.10, with z along the axis of Vzz. These counts move charge from anions to cations, so they compare only between sites with like neighbours, and to about 0.03 electron. A positive imbalance makes Vzz more positive, but uneven p orbitals, which aren't counted, often outweigh it.", "The isomer shift is against Ir metal, from the density at the nucleus by a straight line that is fitted to the measured shifts of 7 sites. So few sites make the known error itself unsure, and five of them are complex ions, which we calculated in salts of our own choice."]}, "run_times": {"this_property": ["r²SCAN single point with electric field gradients (6 atoms, 3,380 k-points): 92 s on 4 vCPUs (Intel Xeon).", "r²SCAN single point with electric field gradients on a coarser k-mesh as a check (6 atoms, 1,568 k-points): 22 s on 4 vCPUs (Intel Xeon).", "r²SCAN single point (6 atoms, 726 k-points): 13 s on 4 vCPUs (AMD EPYC).", "Together these used 8.5 vCPU-minutes."]}}